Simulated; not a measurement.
{"formula": "Na5Fe3F14", "space_group": "P4/mnc", "property": "relaxed structure and formation energy", "method": {"name": "r²SCAN+U (U = 2.5 eV on Fe)", "program": "dft", "known_error": "On oxides and halides with a U in our tests, it missed measured formation enthalpies by 0.03 eV per atom and volumes by 1% on average. Its competing phases and elements may have used any of our builds. Put on one zero, their energies agreed within 0.13 meV per atom in nine of ten, but about one magnetic run in fifty ended in another state."}, "notes": ["The hull is built from a list of measured and predicted phases of these elements, in the same method. Most of those were relaxed by a learned potential and then loosely by DFT, which in a few left the potential's cell as it was.", "The energies of the metals with a U, and of O₂, F₂ and Cl₂, each have a shift that is fitted to measured formation enthalpies.", "In our tests on fluorides of Cr and Co, the method favoured the metal's higher valence by about 0.2 eV per metal atom, which bears on the energy above the hull.", "A label such as Na1 counts that element's sites, in the structure's order.", "The formation energy is relative to bcc Na, Fe's fitted energy and F₂'s fitted energy.", "In our tests on five chlorides and bromides, the gap in r²SCAN with a U was up to 1.5 eV too narrow. We have tested no fluoride, whose gap may be several eV too narrow.", "r²SCAN+U can choose the wrong magnetic order, or give one to a crystal that really has none."], "caution": "Some of these results are doubtful; see the notes after them.", "values": {"formation_energy_eV_per_atom": -2.828, "energy_above_hull_meV_per_atom": 14, "band_gap_eV": 3.43, "gap_is_direct": true, "least_direct_gap_eV": 3.43, "density_g_per_cm3": 3.3, "volume_Å3_per_atom": 12.55, "magnetic_order": "ferrimagnetic", "kind_of_order_is_decided_in_this_method": false, "net_moment_μB_per_formula_unit": 5.0, "dimensions_of_bonding": 3, "is_polar": false, "nearest_neighbours_Å": {"Fe–F": 1.91, "Na–F": 2.26}, "neighbours": {"Na1": "8 F at 2.66 Å [NaF₈ cube]", "Na2": "8 F (4 at 2.26 to 2.31 and 4 at 2.68 to 2.78 Å)", "Fe1 and Fe2": "6 F at 1.91 to 1.96 Å [FeF₆ octahedron, angles 85 to 95°]", "F1": "1 Fe at 1.91 Å and 4 Na at 2.68 Å", "F2": "2 Fe at 1.93 and 1.96 Å (139° apart) and 2 Na at 2.78 Å", "F3": "1 Fe at 1.93 Å and 3 Na (1 at 2.26, 1 at 2.31 and 1 at 2.66 Å)"}, "shortest_distances_of_other_pairs_Å": {"Na–Fe": 3.45, "Fe–Fe": 3.64, "Na–Na": 3.67}, "lowest_mixture_of_other_formulas": [{"formula": "NaFeF4", "space_group": "P2_1/c", "share_of_atoms": 0.545, "formation_energy_eV_per_atom": -2.792, "structure_is_from": "the Materials Project"}, {"formula": "Na3FeF6", "space_group": "P2_1/c", "share_of_atoms": 0.455, "formation_energy_eV_per_atom": -2.903}], "energy_above_that_mixture_meV_per_atom": 14}, "measured": ["Measured on Na5Fe3F14 (high-temperature phase): density 3260 kg/m³, or 3.26 g/cm³.", "Measured on Na5Fe3F14 (high-temperature phase): density 3.26 g/cm³.", "Measured on Na5Fe3F14 (chiolite type): saturation moment per atom 0.226 μB.", "Measured on Na5Fe3F14 (P21/c): volume 12.89 Å³/atom (293 K, diffraction)."], "structure": {"cell": {"a": 7.276, "c": 10.432}, "sites": [["Na", "2a", 0, 0, 0], ["Na", "8g", 0.2192, 0.7192, 0.25], ["Fe", "2b", 0, 0, 0.5], ["Fe", "4c", 0, 0.5, 0], ["F", "4e", 0, 0, 0.317], ["F", "8h", 0.2523, 0.593, 0], ["F", "16i", 0.0434, 0.3135, 0.1274]], "relaxed_in": "r²SCAN+U (U = 2.5 eV on Fe)", "before_relaxation": {"source": "a calculated one from the Materials Project", "space_group": "P4_22_12", "cell": {"a": 7.724, "c": 10.288}, "sites": [["Na", "2a", 0, 0, 0], ["Na", "8g", 0.2269, 0.2369, 0.2604], ["Fe", "2b", 0, 0, 0.5], ["Fe", "4d", 0, 0.5, 0.4975], ["F", "4c", 0, 0, 0.3134], ["F", "8g", 0.002, 0.3093, 0.8706], ["F", "8g", 0.0027, 0.2493, 0.4904], ["F", "8g", 0.005, 0.6841, 0.1279]]}}, "notes_on_the_results": {"notes": ["DFT reaches this structure both by itself and after a learned potential has taken the relaxation's first steps. No distortion of lower symmetry was looked for, except any that an order of spins or orbitals brings, so the crystal may be unstable against one.", "The crystal's relaxation began in space group P4_22_12 with 44 atoms in the primitive cell, and ended within 0.03 Å of the higher symmetry of space group P4/mnc.", "Through its 8 F, Na1 shares edges with 8 Na and 4 Fe. Through its 8 F, Na2 shares edges with 6 Na and 4 Fe, and corners with 4 Na and 2 Fe. Through its 6 F, Fe1 shares edges with 8 Na, and corners with 4 Fe (Fe–F–Fe 139°). Through its 6 F, Fe2 shares edges with 6 Na, and corners with 4 Na and 2 Fe (Fe–F–Fe 139°).", "Another structure of this formula, a measured one (COD 1507764) in space group P2_1/c, lies 5 meV per atom below the crystal. That structure has a formation energy of −2.833 eV per atom and 12.6 Å³ per atom, and is listed with 44 atoms in its primitive cell. On its own mesh of k-points, that structure's gap is 3.3 eV in r²SCAN+U (a full calculation may find another magnetic order, and a gap that differs by about 1 eV).", "The magnetic order is undecided, since the lowest states are too close to rank with confidence.", "Occupations of the d shells' natural orbitals, out of 1 for each spin, with U = 2.5 eV on Fe: Fe1, majority 0.99 × 5 and minority 0.23, 0.19, 0.09 × 2, 0.07; Fe2, majority 1.00, 0.99 × 4 and minority 0.22, 0.19, 0.09, 0.07 × 2.", "The band gap is direct, at M. Both edges of the gap belong to the majority spin."]}, "run_times": {"relaxation_and_ground_state": ["The learned potential PET-OMat, first guess at the structure, which DFT may not use (44 atoms): 11 s on 4 vCPUs (Intel Xeon).", "r²SCAN+U single point, 36 runs (spin-polarised): from 12 s (44 atoms, 3×3×3 k-mesh, light settings) to 81 s (44 atoms, 72 k-points) on 16 vCPUs, summing to 18 min.", "r²SCAN+U relaxation, 15 runs (spin-polarised): from 30 s (44 atoms, 64 k-points, 2 steps) to 4.0 min (88 atoms, 18 k-points, 12 steps) on 16 vCPUs, summing to 25 min.", "r²SCAN+U single point (44 atoms, 3×3×3 k-mesh, light settings): 5.8 min on 4 vCPUs (Intel Xeon).", "r²SCAN+U single point with band energies, 2 runs (44 atoms, 72 k-points, spin-polarised): 36 s (bands at 4 k-points) and 52 s (bands at 45 k-points) on 16 vCPUs (AMD EPYC).", "Together these used 12 vCPU-hours."]}}